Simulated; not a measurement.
{"formula": "Ba2CaFeV2F14", "space_group": "C2/c", "property": "relaxed structure and formation energy", "method": {"name": "r²SCAN+U (U = 2.5 eV on Fe and 1 eV on V)", "program": "dft", "known_error": "On oxides and halides with a U in our tests, it missed measured formation enthalpies by 0.03 eV per atom and volumes by 1% on average. Its competing phases and elements may have used any of our builds. Put on one zero, their energies agreed within 0.13 meV per atom in nine of ten, but about one magnetic run in fifty ended in another state."}, "notes": ["A learned potential took the relaxation's first steps, and DFT finished it. No distortion of lower symmetry was looked for, except any that an order of spins or orbitals brings, so the crystal may be unstable against one.", "The hull is built from a list of measured and predicted phases of these elements, in the same method. Most of those were relaxed by a learned potential and then loosely by DFT, which in a few left the potential's cell as it was.", "The energies of the metals with a U, and of O₂, F₂ and Cl₂, each have a shift that is fitted to measured formation enthalpies.", "In our tests on fluorides of Cr and Co, the method favoured the metal's higher valence by about 0.2 eV per metal atom, which bears on the energy above the hull.", "A label such as F1 counts that element's sites, in the structure's order.", "The formation energy is relative to bcc Ba, fcc Ca, Fe's fitted energy, V's fitted energy and F₂'s fitted energy.", "Our list of phases has no other structure of this formula, so none was compared.", "The relaxed crystal is itself among the listed phases, one from the Materials Project.", "In our tests on five chlorides and bromides, the gap in r²SCAN with a U was up to 1.5 eV too narrow. We have tested no fluoride, whose gap may be several eV too narrow.", "r²SCAN+U can choose the wrong magnetic order, or give one to a crystal that really has none."], "caution": "Some of these results are doubtful; see the notes after them.", "values": {"formation_energy_eV_per_atom": -3.6, "energy_above_hull_meV_per_atom": 0, "band_gap_eV": 1.41, "gap_is_direct": true, "least_direct_gap_eV": 1.41, "density_g_per_cm3": 4.46, "volume_Å3_per_atom": 13.76, "magnetic_order": "ferrimagnetic", "kind_of_order_is_decided_in_this_method": true, "net_moment_μB_per_formula_unit": 0.0, "dimensions_of_bonding": 3, "is_polar": false, "nearest_neighbours_Å": {"V–F": 1.9, "Fe–F": 1.97, "Ca–F": 2.24, "Ba–F": 2.66}, "neighbours": {"Ba": "12 F at 2.66 to 3.33 Å [distorted BaF₁₂ anticuboctahedron; 1 more F at 3.89 Å]", "Ca": "8 F (2 at 2.24, 4 at 2.35 and 2 at 2.55 Å)", "Fe": "6 F (2 at 1.97, 2 at 2.10 and 2 at 2.21 Å) [FeF₆ octahedron, uneven bonds, angles 83 to 97°]", "V": "6 F at 1.90 to 1.97 Å [VF₆ octahedron, angles 86 to 98°]", "F1": "1 V at 1.92 Å, 1 Ca at 2.35 Å and 1 Ba at 2.66 Å", "F2": "1 Fe at 1.97 Å, 1 Ca at 2.24 Å and 1 Ba at 2.72 Å", "F3": "1 V at 1.94 Å, 1 Fe at 2.10 Å (V–F–Fe 131°) and 1 Ba at 2.77 Å", "F4 and F6": "1 V at 1.95 to 1.97 Å, 1 Ca at 2.35 to 2.55 Å and 2 Ba at 2.75 to 3.13 Å", "F5": "1 V at 1.97 Å, 1 Fe at 2.21 Å (V–F–Fe 123°) and 2 Ba at 2.85 and 2.96 Å", "F7": "1 V at 1.90 Å and 3 Ba (1 at 2.78, 1 at 2.89 and 1 at 3.33 Å)"}, "shortest_distances_of_other_pairs_Å": {"Ca–V": 3.43, "Ba–V": 3.55, "Fe–V": 3.68, "Ca–Fe": 3.74, "Ba–Fe": 3.98}, "lowest_mixture_of_other_formulas": [{"formula": "BaVF5", "space_group": "P2_12_12_1", "share_of_atoms": 0.7, "formation_energy_eV_per_atom": -3.684, "structure_is_by_analogy": true}, {"formula": "CaF2", "space_group": "Fm-3m", "share_of_atoms": 0.15, "formation_energy_eV_per_atom": -4.259, "structure_is_from": "the Materials Project"}, {"formula": "FeF2", "space_group": "P4_2/mnm", "share_of_atoms": 0.15, "formation_energy_eV_per_atom": -2.537, "structure_is_from": "the Materials Project"}], "energy_above_that_mixture_meV_per_atom": -2}, "structure": {"cell": {"a": 13.733, "b": 5.376, "c": 14.917, "beta": 91.46}, "sites": [["Ba", "8f", 0.1912, 0.4517, 0.1213], ["Ca", "4e", 0, 0.943, 0.25], ["Fe", "4a", 0, 0, 0], ["V", "8f", 0.1204, 0.4998, 0.3761], ["F", "8f", 0.0104, 0.4101, 0.6577], ["F", "8f", 0.0546, 0.0851, 0.1191], ["F", "8f", 0.0851, 0.3212, 0.4837], ["F", "8f", 0.1255, 0.2169, 0.2949], ["F", "8f", 0.1293, 0.2007, 0.9525], ["F", "8f", 0.1607, 0.2862, 0.7764], ["F", "8f", 0.2471, 0.0594, 0.5898]], "relaxed_in": "r²SCAN+U (U = 2.5 eV on Fe and 1 eV on V)", "before_relaxation": {"source": "a calculated one from the Materials Project", "space_group": "C2/c", "cell": {"a": 13.928, "b": 5.456, "c": 15.243, "beta": 91.39}, "sites": [["Ba", "8f", 0.1904, 0.4544, 0.1218], ["Ca", "4e", 0, 0.9463, 0.25], ["Fe", "4a", 0, 0, 0], ["V", "8f", 0.12, 0.4996, 0.3763], ["F", "8f", 0.0104, 0.4071, 0.6575], ["F", "8f", 0.0548, 0.0885, 0.1201], ["F", "8f", 0.0852, 0.3148, 0.484], ["F", "8f", 0.1248, 0.2165, 0.2958], ["F", "8f", 0.1285, 0.2028, 0.9533], ["F", "8f", 0.1616, 0.2862, 0.7766], ["F", "8f", 0.2473, 0.0592, 0.5901]]}}, "notes_on_the_results": {"notes": ["Through its 12 F, Ba shares faces with 1 Ba and 2 V, edges with 3 Ba, 3 Ca, 1 Fe and 2 V, and corners with 2 Ba, 2 Fe and 1 V. Through its 8 F, Ca shares edges with 6 Ba and 2 V, and corners with 2 Fe and 2 V. Through its 6 F, Fe shares edges with 2 Ba, and corners with 4 Ba, 2 Ca and 4 V. Through its 6 F, V shares faces with 2 Ba, edges with 2 Ba and 1 Ca, and corners with 1 Ba, 1 Ca and 2 Fe.", "Occupations of the d shells' natural orbitals, out of 1 for each spin, with U = 2.5 eV on Fe and 1 eV on V: Fe, majority 1.00 × 3, 0.99 × 2 and minority 0.99, 0.10, 0.05, 0.03 × 2; V, majority 0.99 × 2, 0.21, 0.19, 0.12 and minority 0.19, 0.17, 0.09, 0.08, 0.07.", "The electrons with a U may settle in several states, and this is the lowest that a search found in this cell.", "The band gap is direct, at Γ. Both edges of the gap belong to the spin of the negative moments."]}, "run_times": {"relaxation_and_ground_state": ["The learned potential PET-OMat, first guess at the structure, which DFT may not use (40 atoms): 10 s on 4 vCPUs (AMD EPYC).", "r²SCAN+U single point, 30 runs: from 10 s (40 atoms, 12 k-points, spin-polarised, light settings) to 1.9 min (40 atoms, 80 k-points, spin-polarised) on 16 vCPUs, summing to 17 min.", "r²SCAN+U search for the lowest filling of the orbitals, 2 runs (40 atoms, 9 k-points, spin-polarised, light settings): 90 s to 15 min each on 4 vCPUs (Intel Xeon).", "r²SCAN+U relaxation (40 atoms, 24 k-points, spin-polarised, 6 steps): 48 s on 16 vCPUs (AMD EPYC).", "r²SCAN+U single point with band energies, 2 runs (40 atoms, 80 k-points, spin-polarised): 72 s (bands at 22 k-points) and 2.5 min (bands at 35 k-points) on 16 vCPUs.", "Together these used 7.0 vCPU-hours."]}}